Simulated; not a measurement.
{"formula": "Sc6PtAs2", "space_group": "P-62m", "property": "electric field gradients and quadrupole couplings", "method": {"name": "r²SCAN", "program": "dft", "known_error": "In our tests on 74 crystals, none a known magnet or with a U, 83 quadrupole couplings lay typically 10% from the measured ones, but small ones can be far off, and in four salts with nearly degenerate d orbitals Fe's Mössbauer splittings were mostly 1.6 to 3 times too large."}, "notes": ["The gradients are for atoms at rest. Vzz is the tensor's principal value of largest size. A coupling is the size of eQVzz/h, for the isotope's tabulated quadrupole moment Q (Stone, IAEA, INDC(NDS)-0833, 2021). A site's number counts its element's sites in the structure's order.", "Spin–orbit coupling is left out, which can move the gradients at and beside Pt. In our tests it moved some heavy elements' by next to nothing, and Bi's in Bi₂Se₃ by over half.", "The gradients are those of the magnetic state, whose order, uneven filling of the orbitals or slight distortion can give a site a gradient or an asymmetry that the structure's symmetry forbids. Where it makes a site's atoms differ, the largest is given. An NQR line leaves out the hyperfine field of that order, which would split it.", "The remaining notes are on the crystal's structure and ground state.", "r²SCAN can give a metal moments that are too large, or that the real one lacks, and can choose the wrong order."], "caution": "Some of these results are doubtful; see the notes after them.", "values": {"sites": {"Sc1": {"Vzz_1e21_V_per_m2": -2.46, "asymmetry": 0.11, "isotope": "45Sc", "quadrupole_coupling_size_MHz": 13.1, "highest_NQR_line_MHz": 2.8}, "Sc2": {"Vzz_1e21_V_per_m2": 2.06, "asymmetry": 0.5, "isotope": "45Sc", "quadrupole_coupling_size_MHz": 11.0, "highest_NQR_line_MHz": 2.29}, "Pt": {"Vzz_1e21_V_per_m2": null}, "As": {"Vzz_1e21_V_per_m2": 0.13, "asymmetry": 0.0, "Vzz_axis": "along c", "isotope": "75As", "quadrupole_coupling_size_MHz": 1.01, "highest_NQR_line_MHz": 0.507}}}, "structure": {"cell": {"a": 7.404, "c": 3.874}, "sites": [["Sc", "3f", 0.409, 0, 0], ["Sc", "3g", 0.7472, 0, 0.5], ["Pt", "1a", 0, 0, 0], ["As", "2d", "1/3", "2/3", 0.5]], "relaxed_in": "r²SCAN", "starting_structure": "a calculated one from the Alexandria database"}, "ground_state": {"method": "r²SCAN", "program": "dft", "energy_above_hull_meV_per_atom": 31, "magnetic_order": "ferromagnetic"}, "notes_on_the_results": {"notes": ["In 10²¹ V/m², Vzz comes out as +24.5 (asymmetry 0.00) at Pt. That isn't given as a value, since it's what is left of large parts that cancel, on which our codes have disagreed.", "By Löwdin's projections, As's p orbital along the axis of Vzz holds 1.40 electrons, and the two across it 1.40 each on average. These counts move charge from anions to cations, so they compare only between sites with like neighbours, and to about 0.03 electron. In our tests an imbalance of under 0.2 electron followed the gradient poorly.", "At Sc1 and Sc2, a coarser mesh of k-points may change the gradient by up to a quarter, or by 0.04 × 10²¹ V/m² where it is small."]}, "run_times": {"this_property": ["r²SCAN single point with electric field gradients, 2 runs (9 atoms, spin-polarised): 49 s (1,377 k-points) and 66 s (2,541 k-points) on 16 vCPUs (AMD EPYC).", "r²SCAN single point (9 atoms, 624 k-points, spin-polarised): 2.4 min on 4 vCPUs (AMD EPYC).", "Together these used 40 vCPU-minutes."]}}